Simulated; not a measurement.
{"formula": "LuBiCd2O6", "space_group": "R-3", "property": "effective masses", "method": {"name": "r²SCAN without spin–orbit coupling or phonons, as the bare bands' conductivity masses, averaged over each edge's carriers at 300 K", "program": "The DFT code and BoltzTraP2 26.3.1", "known_error": "We have no test on bands as narrow as its holes', whose masses depend strongly on the functional, and whose real carriers often hop as small polarons, while in our tests the electrons' masses of 12 semiconductors were 8% off HSE06's."}, "notes": ["A carrier's mass is the harmonic mean over directions.", "The distance to the next band is the least at one k-point, among the states within 0.1 eV of the edge.", "r²SCAN puts lutetium's filled 4f level too high, so it may form the valence top here or mix into it, where a real crystal's doesn't.", "The remaining notes are on the crystal's structure and ground state.", "The gap of an oxide of Zn, Cd, In or tetravalent Sn in r²SCAN is often half the real one.", "With spin–orbit coupling a gap in r²SCAN is usually too narrow, so it needn't be nearer the real one than the gap without."], "structure": {"cell": {"a": 5.702, "c": 14.516}, "sites": [["Lu", "3a", 0, 0, 0], ["Bi", "3b", 0, 0, 0.5], ["Cd", "6c", 0, 0, 0.2706], ["O", "18f", 0.0196, 0.3909, 0.2527]], "relaxed_in": "r²SCAN", "starting_structure": "a calculated one, made by putting other elements into a structure from the Materials Project or the Crystallography Open Database and relaxing it with the learned potential PET-OMat"}, "values": {"electron_mass_mₑ": 0.24, "electron_density_of_states_mass_mₑ": 0.23, "effective_density_of_conduction_states_at_300_K_per_cm3": 2.8e+18, "conduction_bottom_at": "Γ", "distance_to_the_next_conduction_band_eV": 3.14, "hole_mass_mₑ": 3.3, "hole_masses_by_direction_mₑ": {"in the ab plane": 2.6, "along c": 7.3}, "hole_density_of_states_mass_mₑ": 9.3, "effective_density_of_valence_states_at_300_K_per_cm3": 7.1e+20, "valence_top_at": "Γ", "distance_to_the_next_valence_band_eV": 0.0}, "ground_state": {"method": "r²SCAN", "program": "dft", "energy_above_hull_meV_per_atom": 14, "magnetic_order": "none"}, "notes_on_the_results": {"notes": ["Two bands meet at the valence top, to within 5 meV.", "The remaining notes are on the crystal's structure and ground state.", "The crystal lies 14 meV per atom above another structure of this formula, one built by analogy with a form of Ca₂LuBiO₆, in space group P2_1/c."]}, "run_times": {"this_property": ["r²SCAN single point with band energies (10 atoms, 4×4×4 k-mesh, bands at 74 k-points): 7 s on 4 vCPUs (AMD EPYC).", "r²SCAN single point with band energies, 4 runs (10 atoms, 4×4×4 k-mesh): from 5 s to 12 s (both of those: bands at 320 k-points) on 16 vCPUs, summing to 35 s.", "BoltzTraP2, band interpolation and Boltzmann transport (10 atoms, 6 bands, 594 irreducible k-points): 8 s on 4 vCPUs (AMD EPYC).", "Together these used 10 vCPU-minutes."]}}